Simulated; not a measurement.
{"formula": "CaY2Zn6", "space_group": "P6/mmm", "property": "relaxed structure and formation energy", "method": {"name": "r²SCAN", "program": "dft", "known_error": "On alloys and other crystals with few anions or none in our tests, it missed measured formation enthalpies by 0.05 eV per atom and volumes by 1.5% on average. Its competing phases and elements may have used any of our builds. Put on one zero, their energies agreed within 0.13 meV per atom in nine of ten, but about one magnetic run in fifty ended in another state."}, "notes": ["A learned potential took the relaxation's first steps, and DFT finished it. No distortion of lower symmetry was looked for, except any that an order of spins or orbitals brings, so the crystal may be unstable against one.", "The hull is built from a list of measured and predicted phases of these elements, in the same method. Most of those were relaxed by a learned potential and then loosely by DFT, which in a few left the potential's cell as it was.", "In our tests the cohesive energies of 22 transition metals missed by 0.4 eV per atom on average, and a compound carries its elements' errors in proportion.", "The states at the Fermi level are averaged over about 0.1 eV.", "The formation energy is relative to fcc Ca, hcp Y (ferromagnetic in r²SCAN, unlike the real metal; the moments lower that metal by about 40 meV per Y atom) and hcp Zn.", "Our list of phases has no other structure of this formula, so none was compared."], "values": {"formation_energy_eV_per_atom": -0.383, "energy_above_hull_meV_per_atom": 24, "cohesive_energy_eV_per_atom": 2.51, "band_gap_eV": 0.0, "states_at_fermi_level_per_eV_per_atom": 0.57, "unenhanced_sommerfeld_coefficient_mJ_per_K2_per_mol_of_atoms": 1.34, "density_g_per_cm3": 5.56, "volume_Å3_per_atom": 20.25, "magnetic_order": "none", "dimensions_of_bonding": 3, "is_polar": false, "nearest_neighbours_Å": {"Zn–Zn": 2.55, "Y–Zn": 3.12, "Ca–Zn": 3.13}, "neighbours": {"Ca": "12 Zn at 3.13 Å and 2 Ca at 3.55 Å", "Y": "12 Zn at 3.12 Å and 2 Y at 3.55 Å", "Zn": "3 Zn (1 at 2.55 and 2 at 2.57 Å), 4 Y at 3.12 Å and 2 Ca at 3.13 Å"}, "lowest_mixture_of_other_formulas": [{"formula": "YZn2", "space_group": "Imma", "share_of_atoms": 0.667, "formation_energy_eV_per_atom": -0.453, "structure_is_by_analogy": true}, {"formula": "CaZn2", "space_group": "Imma", "share_of_atoms": 0.333, "formation_energy_eV_per_atom": -0.318, "structure_is_from": "the Materials Project"}], "energy_above_that_mixture_meV_per_atom": 24}, "structure": {"cell": {"a": 7.695, "c": 3.555}, "sites": [["Ca", "1a", 0, 0, 0], ["Y", "2c", "1/3", "2/3", 0], ["Zn", "6k", 0.3346, 0, 0.5]], "relaxed_in": "r²SCAN", "before_relaxation": {"source": "a calculated one from the Alexandria database", "space_group": "P6/mmm", "cell": {"a": 7.797, "c": 3.534}, "sites": [["Ca", "1a", 0, 0, 0], ["Y", "2c", "1/3", "2/3", 0], ["Zn", "6k", 0.3344, 0, 0.5]]}}, "notes_on_the_results": {"notes": ["No lower state came from starting with parallel or opposed spins."]}, "run_times": {"relaxation_and_ground_state": ["The learned potential PET-MAD, first guess at the structure, which DFT may not use (9 atoms): 12 s on 4 vCPUs (AMD EPYC).", "r²SCAN single point, 10 runs: from 9 s (9 atoms, 250 k-points, light settings) to 25 s (18 atoms, 5×5×5 k-mesh, spin-polarised, light settings) on 4 vCPUs (AMD EPYC), summing to 2.7 min.", "r²SCAN single point (18 atoms, 180 k-points, spin-polarised, light settings): 19 s on 16 vCPUs (AMD EPYC).", "r²SCAN relaxation (9 atoms, 275 k-points, 4 steps): 18 s on 4 vCPUs (AMD EPYC).", "r²SCAN single point with band energies (9 atoms, 275 k-points, bands at 140 k-points): 5 s on 16 vCPUs (AMD EPYC).", "Together these used 19 vCPU-minutes."]}}